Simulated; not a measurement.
{"formula": "Ca3In2Si3O12", "space_group": "Ia-3d", "property": "lattice thermal conductivity", "of": {"temperature_K": 600}, "method": {"name": "the phonons' Boltzmann equation with three-phonon, four-phonon and isotope scattering, and wave-like tunnelling between branches, on forces from r²SCAN", "program": "The DFT code, phono3py 4.13 and FourPhonon 1.3, with our own scripts for the force constants", "known_error": "In our test of r²SCAN near 300 K on 44 crystals that are bonded in three dimensions, it lay typically 13% above single crystals' measured values and 50% above polycrystals', and one in ten was off by a factor of 2."}, "notes": ["The crystal is taken as perfectly ordered, and any mixing of its elements on one kind of site, as in a solid solution, would usually lower the conductivity, and greatly if their masses differ widely.", "The conductivity is a mean over directions, for the perfect lattice as it is at 0 K, whether or not that survives to this temperature.", "The force constants were fitted to the forces in 18 randomly displaced supercells, with Born charges found by perturbation theory with r²SCAN.", "The strongest bonds set the cubic forces' share, which says little of a loosely held atom.", "The carriers' medians are weighted by the heat that each mode carries, and that of the free path needn't be the product of the other two. These medians follow whichever modes still carry the heat, so more scattering can raise them.", "Branches are counted from the lowest at each wavevector.", "The phonons' mesh has 125 wavevectors, and a listed mode's share of the heat is that of all its equivalent wavevectors together. The modes nearest Γ also stand for the longer waves that the mesh misses, so their shares, and those of the lowest frequencies, depend on the mesh.", "Tunnelling between branches is in the conductivity, and is left out of the shares of the heat and of the medians.", "The grains' walls are taken to scatter every phonon.", "Wavevectors q are in the reciprocal axes of the conventional cell.", "The remaining notes are on the crystal's structure and ground state.", "The gap in r²SCAN is typically 20 to 30% too narrow, by our tests."], "structure": {"cell": {"a": 12.331}, "sites": [["Ca", "24c", 0.125, 0, 0.25], ["In", "16a", 0, 0, 0], ["Si", "24d", 0.375, 0, 0.25], ["O", "96h", 0.0404, 0.0528, 0.6611]], "relaxed_in": "r²SCAN", "starting_structure": "a calculated one from the Materials Project"}, "values": {"conductivity_W_per_m_K": 2.8, "isotopically_pure_conductivity_W_per_m_K": 3.0, "conductivity_in_100_nm_grains_W_per_m_K": 2.5, "frequency_below_which_heat_is_carried_in_100_nm_grains_cm-1": {"50%": 80, "90%": 256}, "percent_of_heat_by_the_lowest_three_branches_in_100_nm_grains": 54, "lattice_thermal_diffusivity_mm2_per_s": 0.89, "isochoric_heat_capacity_MJ_per_m3_K": 3.17, "heat_carriers": {"median_free_path_nm": 15, "median_speed_km_per_s": 3.7, "median_lifetime_ps": 3.8, "percent_of_heat_capacity_that_carries_half_the_heat": 0.42}, "frequency_below_which_heat_is_carried_cm-1": {"50%": 62, "90%": 226}, "percent_of_heat_by_frequency_cm-1": {"0 to 50": 24, "50 to 100": 45, "100 to 150": 16, "150 to 200": 3, "200 to 250": 4, "250 to 300": 2, "300 to 350": 2, "over 350": 5}, "percent_of_heat_by_branch": {"1": 24, "2": 23, "3": 15, "4": 5, "5": 1, "6": 1, "7 to 240": 31}, "modes_that_carry_the_most_heat": [{"branch": 1, "at": "q = (1/5, 1/5, 0)", "equivalent_wavevectors": 12, "frequency_cm-1": 29, "speed_km_per_s": 3.7, "lifetime_ps": 17, "percent_of_heat": 10.5}, {"branch": 3, "at": "q = (1/5, 1/5, 0)", "equivalent_wavevectors": 12, "frequency_cm-1": 55, "speed_km_per_s": 6.9, "lifetime_ps": 4.9, "percent_of_heat": 10.4}, {"branch": 2, "at": "q = (1/5, 1/5, 0)", "equivalent_wavevectors": 12, "frequency_cm-1": 34, "speed_km_per_s": 4.3, "lifetime_ps": 11, "percent_of_heat": 9.1}, {"branch": 2, "at": "q = (2/5, 1/5, 1/5)", "equivalent_wavevectors": 24, "frequency_cm-1": 54, "speed_km_per_s": 3.9, "lifetime_ps": 5.2, "percent_of_heat": 5.2}, {"branch": 1, "at": "q = (2/5, 1/5, 1/5)", "equivalent_wavevectors": 24, "frequency_cm-1": 51, "speed_km_per_s": 3.7, "lifetime_ps": 5.7, "percent_of_heat": 5.0}, {"branch": 13, "at": "q = (3/5, 1/5, 0)", "equivalent_wavevectors": 24, "frequency_cm-1": 118, "speed_km_per_s": 5.3, "lifetime_ps": 2.2, "percent_of_heat": 3.5}, {"branch": 3, "at": "q = (2/5, 0, 0)", "equivalent_wavevectors": 6, "frequency_cm-1": 80, "speed_km_per_s": 6.8, "lifetime_ps": 3.9, "percent_of_heat": 3.3}, {"branch": 4, "at": "q = (2/5, 1/5, 1/5)", "equivalent_wavevectors": 24, "frequency_cm-1": 92, "speed_km_per_s": 4.3, "lifetime_ps": 2.5, "percent_of_heat": 3.0}], "heat_capacity_weighted_anharmonic_linewidth_percent_of_frequency": 2.8, "cubic_forces_at_classical_thermal_displacements_percent_of_harmonic": 20, "four_phonon_percent_of_heat_carrying_phonons_scattering": 8, "tunnelling_percent_of_conductivity": 39}, "ground_state": {"method": "r²SCAN", "program": "dft", "energy_above_hull_meV_per_atom": 0, "magnetic_order": "none"}, "notes_on_the_results": {"notes": ["The conductivity would be 5% higher without four-phonon scattering, and unchanged in the relaxation-time approximation.", "Our own correction for the longest sound waves, which phono3py's mesh samples poorly, gives 10% of the conductivity.", "Tunnelling isn't calculated again for the mean values without four-phonon scattering, with one isotope of each element and in grains, but is held at 1.1 W/(m K).", "By the fitted force constants, the lowest optical mode at Γ is 96 cm⁻¹, with 58% of its kinetic energy on In, 22% on Ca and 14% on O; and the lowest mode of the waves that double the cell, at N, is 68 cm⁻¹, moving the atoms mostly across the wavevector, with 44% of its kinetic energy on In, 26% on O, 19% on Ca and 11% on Si.", "A separate calculation of its harmonic spectrum, by frozen waves, found no imaginary mode at its own wavevectors."]}, "run_times": {"this_property": ["Drawing of randomly displaced supercells: 5 s on 4 vCPUs (AMD EPYC).", "r²SCAN single point, 22 runs: from 33 s (320 atoms, 1 k-point) to 2.7 min (400 atoms, 2 k-points) on 16 vCPUs (AMD EPYC), summing to 23 min.", "r²SCAN DFPT permittivity and Born charges with their ground state (80 atoms, 3×3×3 k-mesh, further k-points of its own for the field's response): 98 s on 16 vCPUs (AMD EPYC).", "phono3py and FourPhonon, phonon Boltzmann transport with three-phonon scattering and randomly sampled four-phonon processes, after a fit of force constants to given forces (80 atoms, 125 three-phonon q-points): 13 min on 32 vCPUs (AMD EPYC).", "Together these used 14 vCPU-hours."]}}